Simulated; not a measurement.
{"series": "Cs through openings in monolayer 1T-PtSe₂", "what_changes": "the opening", "about": "These values are gathered from the members' own records, and the series may have further members that aren't given here. A pair of members is compared in the methods that have both. The methods disagree on it if two put it in opposite orders, each by more than any stated margin, and it's otherwise too close to tell if one is within that margin. Signs are counted likewise. A percentage is null where the mean size is within the margin. Agreement between methods doesn't show that they're right.", "quantities": [{"quantity": "the barrier for one neutral atom to pass through, from where it lands on the upper face (0 where it falls into the opening; a low one can hide a deep trap, as it leaves out the energy to get away), in eV", "methods_and_checks": ["Plane-wave PAW DFT in our DFT code, on a neutral, free-standing sheet. r²SCAN+rVV10 (in TaS₂ and NbS₂, rev-vdW-DF2) relaxed the minima and paths, which the learned potential PET-MAD-S 1.6 proposed, and the other functionals are single points at its structures. The barriers are unchecked, as we found no measured one for a metal's passage through a known opening. Against related measurements, mostly on supported sheets or bulk crystals, r²SCAN+rVV10 missed two of our marks. Taking a top under the free atom's energy plus 0.3 eV as passable, it gave 4 of 5 reported outcomes (3 of them inferred with DFT's help), but not the only one that was blocked, Au at bilayer silica. For K on graphene it gave a binding 46% (0.46 eV) stronger, and a height just over 7% lower, than those on graphite, against marks of 25% and 7%. It met our marks on 6 bond lengths in graphene's holes (1.2% off on average; 4 are EXAFS fits of N-doped carbon powders) and on adatoms' sites and magnetism (5 of 6 right, but not Co's site). The search can miss a lower path or minimum. A second one, with other random starts and twice the effort, moved 5 of 58 random cases' barriers by over 0.1 eV: one down by 0.4 eV (53%), and four up by 8 to 14%. Another learned potential led DFT to a barrier over 0.1 eV lower in 2 of 27 (by 4 to 5%), and to such a deeper minimum in 1 of 28 (by 7% of its binding). Cells about twice as large moved 10 barriers by 0.05 eV on average (1.5% of their mean, but 45% of the smallest), and their binding energies by up to 7%, though the cases that depend most on the k-mesh weren't among them. In 4 cases VASP, on the same structures, differed by up to 0.02 eV in the barrier (at most 8%) and up to 0.13 eV in the binding energy (29% of that one)."], "members": [{"member": "no defect", "note": "The finer k-mesh moved r²SCAN+rVV10's barrier from 6.12 to 6.38 eV, so it probably depends on the cell's size too. On that mesh the guest leaves a band partly filled, which at this coverage costs an energy that a lone atom wouldn't pay.", "r²SCAN+rVV10": 6.38, "HSE06+rVV10": 6.39, "rev-vdW-DF2": 5.63, "RPBE": 5.64}, {"member": "one Pt vacancy", "r²SCAN+rVV10": 2.4, "HSE06+rVV10": 2.33, "rev-vdW-DF2": 2.15, "RPBE": 2.28}, {"member": "one Se vacancy in the upper face", "r²SCAN+rVV10": 5.67, "HSE06+rVV10": 5.68, "rev-vdW-DF2": 5.05, "RPBE": 5.29}, {"member": "two Se vacancies, one in each face and as close as they can be", "r²SCAN+rVV10": 3.58, "HSE06+rVV10": 3.37, "rev-vdW-DF2": 3.55, "RPBE": 3.78}], "agreement": {"margin": 0.1, "all methods": {"on_each_member's_sign": {"agree": 4, "disagree": 0}, "on_each_pair's_order": {"agree": 6, "disagree": 0}}, "HSE06+rVV10 against r²SCAN+rVV10": {"on_each_member's_sign": {"agree": 4, "disagree": 0}, "on_each_pair's_order": {"agree": 6, "disagree": 0}, "mean_difference": -0.065, "mean_absolute_difference_as_percent_of_the_mean_size": 1.7, "mean_absolute_difference_in_changes_between_members_as_percent_of_their_mean_size": 5.3}, "rev-vdW-DF2 against r²SCAN+rVV10": {"on_each_member's_sign": {"agree": 4, "disagree": 0}, "on_each_pair's_order": {"agree": 6, "disagree": 0}, "mean_difference": -0.413, "mean_absolute_difference_as_percent_of_the_mean_size": 9.2, "mean_absolute_difference_in_changes_between_members_as_percent_of_their_mean_size": 18.0}, "RPBE against r²SCAN+rVV10": {"on_each_member's_sign": {"agree": 4, "disagree": 0}, "on_each_pair's_order": {"agree": 6, "disagree": 0}, "mean_difference": -0.26, "mean_absolute_difference_as_percent_of_the_mean_size": 8.0, "mean_absolute_difference_in_changes_between_members_as_percent_of_their_mean_size": 22.0}}}, {"quantity": "the atom's binding energy in the deepest minimum that was found at the opening with the sheet's atoms in their places, from the free atom (positive where it binds), in eV", "methods_and_checks": ["Plane-wave PAW DFT in our DFT code, on a neutral, free-standing sheet. r²SCAN+rVV10 (in TaS₂ and NbS₂, rev-vdW-DF2) relaxed the minima and paths, which the learned potential PET-MAD-S 1.6 proposed, and the other functionals are single points at its structures. The barriers are unchecked, as we found no measured one for a metal's passage through a known opening. Against related measurements, mostly on supported sheets or bulk crystals, r²SCAN+rVV10 missed two of our marks. Taking a top under the free atom's energy plus 0.3 eV as passable, it gave 4 of 5 reported outcomes (3 of them inferred with DFT's help), but not the only one that was blocked, Au at bilayer silica. For K on graphene it gave a binding 46% (0.46 eV) stronger, and a height just over 7% lower, than those on graphite, against marks of 25% and 7%. It met our marks on 6 bond lengths in graphene's holes (1.2% off on average; 4 are EXAFS fits of N-doped carbon powders) and on adatoms' sites and magnetism (5 of 6 right, but not Co's site). The search can miss a lower path or minimum. A second one, with other random starts and twice the effort, moved 5 of 58 random cases' barriers by over 0.1 eV: one down by 0.4 eV (53%), and four up by 8 to 14%. Another learned potential led DFT to a barrier over 0.1 eV lower in 2 of 27 (by 4 to 5%), and to such a deeper minimum in 1 of 28 (by 7% of its binding). Cells about twice as large moved 10 barriers by 0.05 eV on average (1.5% of their mean, but 45% of the smallest), and their binding energies by up to 7%, though the cases that depend most on the k-mesh weren't among them. In 4 cases VASP, on the same structures, differed by up to 0.02 eV in the barrier (at most 8%) and up to 0.13 eV in the binding energy (29% of that one)."], "members": [{"member": "no defect", "note": "The finer k-mesh moved r²SCAN+rVV10's barrier from 6.12 to 6.38 eV, so it probably depends on the cell's size too. On that mesh the guest leaves a band partly filled, which at this coverage costs an energy that a lone atom wouldn't pay.", "r²SCAN+rVV10": 2.22, "HSE06+rVV10": 2.14, "rev-vdW-DF2": 1.95, "RPBE": 1.55}, {"member": "one Pt vacancy", "r²SCAN+rVV10": 3.24, "HSE06+rVV10": 3.26, "rev-vdW-DF2": 2.82, "RPBE": 2.29}, {"member": "one Se vacancy in the upper face", "r²SCAN+rVV10": 3.28, "HSE06+rVV10": 3.3, "rev-vdW-DF2": 2.86, "RPBE": 2.33}, {"member": "two Se vacancies, one in each face and as close as they can be", "r²SCAN+rVV10": 3.46, "HSE06+rVV10": 3.51, "rev-vdW-DF2": 3.04, "RPBE": 2.53}], "agreement": {"margin": 0.1, "all methods": {"on_each_member's_sign": {"agree": 4, "disagree": 0}, "on_each_pair's_order": {"agree": 5, "disagree": 0, "too_close_to_tell": 1}}, "HSE06+rVV10 against r²SCAN+rVV10": {"on_each_member's_sign": {"agree": 4, "disagree": 0}, "on_each_pair's_order": {"agree": 5, "disagree": 0, "too_close_to_tell": 1}, "mean_difference": 0.0025, "mean_absolute_difference_as_percent_of_the_mean_size": 1.4, "mean_absolute_difference_in_changes_between_members_as_percent_of_their_mean_size": 10.4}, "rev-vdW-DF2 against r²SCAN+rVV10": {"on_each_member's_sign": {"agree": 4, "disagree": 0}, "on_each_pair's_order": {"agree": 5, "disagree": 0, "too_close_to_tell": 1}, "mean_difference": -0.383, "mean_absolute_difference_as_percent_of_the_mean_size": 12.5, "mean_absolute_difference_in_changes_between_members_as_percent_of_their_mean_size": 12.0}, "RPBE against r²SCAN+rVV10": {"on_each_member's_sign": {"agree": 4, "disagree": 0}, "on_each_pair's_order": {"agree": 5, "disagree": 0, "too_close_to_tell": 1}, "mean_difference": -0.875, "mean_absolute_difference_as_percent_of_the_mean_size": 28.7, "mean_absolute_difference_in_changes_between_members_as_percent_of_their_mean_size": 22.9}}}]}